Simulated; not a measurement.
{"series": "XPS lines: the dangling bonds of one stack, in a stack of nitrided SiO₂ on Si(110)", "what_changes": "its site. The atom with the hole differs too, as each member says", "about": "These values are gathered from the members' own records, and the series may have further members that aren't given here. A pair of members is compared in the methods that have both. The methods disagree on it if two put it in opposite orders, each by more than any stated margin, and it's otherwise too close to tell if one is within that margin. Signs are counted likewise. A percentage is null where the mean size is within the margin. Agreement between methods doesn't show that they're right.", "quantities": [{"quantity": "the change that the defect makes in an atom's O 1s binding energy, in eV, with the defect in charge −1", "methods_and_checks": ["XPS binding energies by ΔSCF in VASP 6.6.1, with plane waves to 420 eV and PAW potentials, in the screened hybrid HSE06, the meta-GGA r²SCAN and the GGA PBEsol, each self-consistent. A binding energy is the total energy with one core electron taken from one atom, less the ground state's, with the atoms held. The valence electrons relax about the hole. The hole is spherical and has no spin, and the other core electrons are frozen, so there are no multiplets, spin–orbit splittings, satellites or widths. The structures were relaxed beforehand in our DFT code's HSE06. The runs have the one k-point (¼, ¼, ¼). The electron leaves the cell, and the hole's periodic images are removed by this study's own solution of Komsa and Pasquarello's model, with the layers' calculated optical permittivities. That leaves a lone hole at its nearest interface, with the thick layer on each side going on for ever, and with any layer of under 8.5 Å between them as it is. No layer has free carriers. The defect has the lowest form that a search found near its site, from starts that were built by rule or proposed by learned potentials. It's named as it was built, and its bonds show what it became. Only a few of the added and near atoms have a hole. Most near ones were picked for a bond to an added atom or for the largest change of their potential in our DFT code, so they aren't typical. Each charge has the spin that a search for lower electronic states found in our DFT code, and keeps it with the hole. Of the charges that stayed at the defect, those given are up to three that HSE06 has lowest as the Fermi level crosses the gap of Si, with the one at its top, and the neutral one of a bare O vacancy. None under −4 was tried, and those over +4 only for some impurities and added protons. The defect's own images are removed by that model too, with static permittivities, and its cell is lined up with the clean stack at the far atoms. Each binding energy is calculated as a difference from the same line in a gas, and put on an absolute scale by the measured O 1s at 539.9 eV in H₂O (as given in Huang, J. Chem. Theory Comput., 20, 7990, 2024). A shift uses no measured value. The valence edge of Si is its bulk's, at the layer's middle in the clean stack, in each functional's own bands, and a crystal's includes spin–orbit coupling. Its distance from this cell's last filled level is our DFT code's, with r²SCAN's for PBEsol. A measurement from the Fermi level is higher by that level's height over the edge. Against measurements, this study's HSE06 values (r²SCAN's at metals) were off on average by 0.32 eV (28.4%) in 55 shifts of atoms at interfaces or defects (with the right sign in 50 of the 51 of 0.3 eV or more), 0.33 eV (12.1%) in 16 shifts between layers (with the right sign in 16 of the 16 of 0.3 eV or more) and 0.42 eV (42% of a typical shift of 1 eV) in 38 lines counted from another element's or from a metal's Fermi level. Our marks are 25% with nine right signs in ten for each of the first two groups, and 0.5 eV for the third. By those, the first misses. Without GeO₂'s values, whose miss led us to change Ge's PAW file, the first group was 0.29 eV (26.6%) off, and the first misses. 49 more measured values have no calculated one. A measured peak's assignment to a bonding is itself often inferred, and some were measured on another shell, as Ga's and Ge's 3d. Of the shifts in the first two groups, O's 12 were 0.50 eV (32.1%) off. As a test of the frozen core, HSE06's shifts between gas molecules were set against all-electron ΔSCF in PySCF: O 1s was, on average over 15 shifts, 0.02 eV (1%) off. Each value is one atom's, in one small model, and atoms of one bonding differ by a few tenths of an eV in a glass. The core is frozen but for the hole."], "members": [{"member": "a dangling bond on Si, backed by three Si (a centre of the Pb family) (built at H121), 0.4 Å into the Si from interface 1: O196, 3.2 Å from the defect's centre, with bonds to two Si", "HSE06": -0.59, "r²SCAN": -0.57, "PBEsol": -0.49}, {"member": "a dangling bond on Si, backed by three Si (a centre of the Pb family) (built at H122), 0.6 Å into the Si from interface 2: O233, 3.4 Å from the defect's centre, with bonds to two Si", "HSE06": -0.59, "r²SCAN": -0.56, "PBEsol": -0.48}], "agreement": {"margin": 0.1, "all methods": {"on_each_member's_sign": {"agree": 2, "disagree": 0}, "on_each_pair's_order": {"agree": 0, "disagree": 0, "too_close_to_tell": 1}}, "r²SCAN against HSE06": {"on_each_member's_sign": {"agree": 2, "disagree": 0}, "on_each_pair's_order": {"agree": 0, "disagree": 0, "too_close_to_tell": 1}, "mean_difference": 0.025, "mean_absolute_difference_as_percent_of_the_mean_size": 4.2, "mean_absolute_difference_in_changes_between_members_as_percent_of_their_mean_size": null}, "PBEsol against HSE06": {"on_each_member's_sign": {"agree": 2, "disagree": 0}, "on_each_pair's_order": {"agree": 0, "disagree": 0, "too_close_to_tell": 1}, "mean_difference": 0.105, "mean_absolute_difference_as_percent_of_the_mean_size": 17.8, "mean_absolute_difference_in_changes_between_members_as_percent_of_their_mean_size": null}}}, {"quantity": "the change that the defect makes in an atom's Si 2p binding energy, in eV, with the defect in charge −1", "methods_and_checks": ["XPS binding energies by ΔSCF in VASP 6.6.1, with plane waves to 420 eV and PAW potentials, in the screened hybrid HSE06, the meta-GGA r²SCAN and the GGA PBEsol, each self-consistent. A binding energy is the total energy with one core electron taken from one atom, less the ground state's, with the atoms held. The valence electrons relax about the hole. The hole is spherical and has no spin, and the other core electrons are frozen, so there are no multiplets, spin–orbit splittings, satellites or widths. The structures were relaxed beforehand in our DFT code's HSE06. The runs have the one k-point (¼, ¼, ¼). The electron leaves the cell, and the hole's periodic images are removed by this study's own solution of Komsa and Pasquarello's model, with the layers' calculated optical permittivities. That leaves a lone hole at its nearest interface, with the thick layer on each side going on for ever, and with any layer of under 8.5 Å between them as it is. No layer has free carriers. The defect has the lowest form that a search found near its site, from starts that were built by rule or proposed by learned potentials. It's named as it was built, and its bonds show what it became. Only a few of the added and near atoms have a hole. Most near ones were picked for a bond to an added atom or for the largest change of their potential in our DFT code, so they aren't typical. Each charge has the spin that a search for lower electronic states found in our DFT code, and keeps it with the hole. Of the charges that stayed at the defect, those given are up to three that HSE06 has lowest as the Fermi level crosses the gap of Si, with the one at its top, and the neutral one of a bare O vacancy. None under −4 was tried, and those over +4 only for some impurities and added protons. The defect's own images are removed by that model too, with static permittivities, and its cell is lined up with the clean stack at the far atoms. Each binding energy is calculated as a difference from the same line in a gas, and put on an absolute scale by the measured Si 2p at 107.3 eV in SiH₄ (as given in Ozaki, arXiv:1607.05544, 2016). A shift uses no measured value. The valence edge of Si is its bulk's, at the layer's middle in the clean stack, in each functional's own bands, and a crystal's includes spin–orbit coupling. Its distance from this cell's last filled level is our DFT code's, with r²SCAN's for PBEsol. A measurement from the Fermi level is higher by that level's height over the edge. Against measurements, this study's HSE06 values (r²SCAN's at metals) were off on average by 0.32 eV (28.4%) in 55 shifts of atoms at interfaces or defects (with the right sign in 50 of the 51 of 0.3 eV or more), 0.33 eV (12.1%) in 16 shifts between layers (with the right sign in 16 of the 16 of 0.3 eV or more) and 0.42 eV (42% of a typical shift of 1 eV) in 38 lines counted from another element's or from a metal's Fermi level. Our marks are 25% with nine right signs in ten for each of the first two groups, and 0.5 eV for the third. By those, the first misses. Without GeO₂'s values, whose miss led us to change Ge's PAW file, the first group was 0.29 eV (26.6%) off, and the first misses. 49 more measured values have no calculated one. A measured peak's assignment to a bonding is itself often inferred, and some were measured on another shell, as Ga's and Ge's 3d. Of the shifts in the first two groups, Si's 36 were 0.20 eV (10.8%) off. As a test of the frozen core, HSE06's shifts between gas molecules were set against all-electron ΔSCF in PySCF: Si 2p was, on average over 5 shifts, 0.26 eV (12%) too large. Each value is one atom's, in one small model, and atoms of one bonding differ by a few tenths of an eV in a glass. The core is frozen but for the hole."], "members": [{"member": "a dangling bond on Si, backed by three Si (a centre of the Pb family) (built at H121), 0.4 Å into the Si from interface 1: Si112, 0.0 Å from the defect's centre, with bonds to three Si", "HSE06": -1.55, "r²SCAN": -1.52, "PBEsol": -1.29}, {"member": "a dangling bond on Si, backed by three Si (a centre of the Pb family) (built at H122), 0.6 Å into the Si from interface 2: Si12, 0.0 Å from the defect's centre, with bonds to three Si", "HSE06": -1.56, "r²SCAN": -1.54, "PBEsol": -1.31}], "agreement": {"margin": 0.1, "all methods": {"on_each_member's_sign": {"agree": 2, "disagree": 0}, "on_each_pair's_order": {"agree": 0, "disagree": 0, "too_close_to_tell": 1}}, "r²SCAN against HSE06": {"on_each_member's_sign": {"agree": 2, "disagree": 0}, "on_each_pair's_order": {"agree": 0, "disagree": 0, "too_close_to_tell": 1}, "mean_difference": 0.025, "mean_absolute_difference_as_percent_of_the_mean_size": 1.6, "mean_absolute_difference_in_changes_between_members_as_percent_of_their_mean_size": null}, "PBEsol against HSE06": {"on_each_member's_sign": {"agree": 2, "disagree": 0}, "on_each_pair's_order": {"agree": 0, "disagree": 0, "too_close_to_tell": 1}, "mean_difference": 0.255, "mean_absolute_difference_as_percent_of_the_mean_size": 16.4, "mean_absolute_difference_in_changes_between_members_as_percent_of_their_mean_size": null}}}, {"quantity": "the change that the defect makes in an atom's O 1s binding energy, in eV, with the defect in charge 0", "methods_and_checks": ["XPS binding energies by ΔSCF in VASP 6.6.1, with plane waves to 420 eV and PAW potentials, in the screened hybrid HSE06, the meta-GGA r²SCAN and the GGA PBEsol, each self-consistent. A binding energy is the total energy with one core electron taken from one atom, less the ground state's, with the atoms held. The valence electrons relax about the hole. The hole is spherical and has no spin, and the other core electrons are frozen, so there are no multiplets, spin–orbit splittings, satellites or widths. The structures were relaxed beforehand in our DFT code's HSE06. The runs have the one k-point (¼, ¼, ¼). The electron leaves the cell, and the hole's periodic images are removed by this study's own solution of Komsa and Pasquarello's model, with the layers' calculated optical permittivities. That leaves a lone hole at its nearest interface, with the thick layer on each side going on for ever, and with any layer of under 8.5 Å between them as it is. No layer has free carriers. The defect has the lowest form that a search found near its site, from starts that were built by rule or proposed by learned potentials. It's named as it was built, and its bonds show what it became. Only a few of the added and near atoms have a hole. Most near ones were picked for a bond to an added atom or for the largest change of their potential in our DFT code, so they aren't typical. Each charge has the spin that a search for lower electronic states found in our DFT code, and keeps it with the hole. Of the charges that stayed at the defect, those given are up to three that HSE06 has lowest as the Fermi level crosses the gap of Si, with the one at its top, and the neutral one of a bare O vacancy. None under −4 was tried, and those over +4 only for some impurities and added protons. The defect's own images are removed by that model too, with static permittivities, and its cell is lined up with the clean stack at the far atoms. Each binding energy is calculated as a difference from the same line in a gas, and put on an absolute scale by the measured O 1s at 539.9 eV in H₂O (as given in Huang, J. Chem. Theory Comput., 20, 7990, 2024). A shift uses no measured value. The valence edge of Si is its bulk's, at the layer's middle in the clean stack, in each functional's own bands, and a crystal's includes spin–orbit coupling. Its distance from this cell's last filled level is our DFT code's, with r²SCAN's for PBEsol. A measurement from the Fermi level is higher by that level's height over the edge. Against measurements, this study's HSE06 values (r²SCAN's at metals) were off on average by 0.32 eV (28.4%) in 55 shifts of atoms at interfaces or defects (with the right sign in 50 of the 51 of 0.3 eV or more), 0.33 eV (12.1%) in 16 shifts between layers (with the right sign in 16 of the 16 of 0.3 eV or more) and 0.42 eV (42% of a typical shift of 1 eV) in 38 lines counted from another element's or from a metal's Fermi level. Our marks are 25% with nine right signs in ten for each of the first two groups, and 0.5 eV for the third. By those, the first misses. Without GeO₂'s values, whose miss led us to change Ge's PAW file, the first group was 0.29 eV (26.6%) off, and the first misses. 49 more measured values have no calculated one. A measured peak's assignment to a bonding is itself often inferred, and some were measured on another shell, as Ga's and Ge's 3d. Of the shifts in the first two groups, O's 12 were 0.50 eV (32.1%) off. As a test of the frozen core, HSE06's shifts between gas molecules were set against all-electron ΔSCF in PySCF: O 1s was, on average over 15 shifts, 0.02 eV (1%) off. Each value is one atom's, in one small model, and atoms of one bonding differ by a few tenths of an eV in a glass. The core is frozen but for the hole."], "members": [{"member": "a dangling bond on Si, backed by three Si (a centre of the Pb family) (built at H121), 0.8 Å into the Si from interface 1: O196, 3.1 Å from the defect's centre, with bonds to two Si", "HSE06": 0.0, "r²SCAN": -0.01, "PBEsol": -0.02}, {"member": "a dangling bond on Si, backed by three Si (a centre of the Pb family) (built at H122), 1.0 Å into the Si from interface 2: O233, 3.4 Å from the defect's centre, with bonds to two Si", "HSE06": 0.01, "r²SCAN": 0.0, "PBEsol": -0.01}], "agreement": {"margin": 0.1, "all methods": {"on_each_member's_sign": {"agree": 0, "disagree": 0, "too_close_to_tell": 2}, "on_each_pair's_order": {"agree": 0, "disagree": 0, "too_close_to_tell": 1}}, "r²SCAN against HSE06": {"on_each_member's_sign": {"agree": 0, "disagree": 0, "too_close_to_tell": 2}, "on_each_pair's_order": {"agree": 0, "disagree": 0, "too_close_to_tell": 1}, "mean_difference": -0.01, "mean_absolute_difference_as_percent_of_the_mean_size": null, "mean_absolute_difference_in_changes_between_members_as_percent_of_their_mean_size": null}, "PBEsol against HSE06": {"on_each_member's_sign": {"agree": 0, "disagree": 0, "too_close_to_tell": 2}, "on_each_pair's_order": {"agree": 0, "disagree": 0, "too_close_to_tell": 1}, "mean_difference": -0.02, "mean_absolute_difference_as_percent_of_the_mean_size": null, "mean_absolute_difference_in_changes_between_members_as_percent_of_their_mean_size": null}}}, {"quantity": "the change that the defect makes in an atom's O 1s binding energy, in eV, with the defect in charge +1", "methods_and_checks": ["XPS binding energies by ΔSCF in VASP 6.6.1, with plane waves to 420 eV and PAW potentials, in the screened hybrid HSE06, the meta-GGA r²SCAN and the GGA PBEsol, each self-consistent. A binding energy is the total energy with one core electron taken from one atom, less the ground state's, with the atoms held. The valence electrons relax about the hole. The hole is spherical and has no spin, and the other core electrons are frozen, so there are no multiplets, spin–orbit splittings, satellites or widths. The structures were relaxed beforehand in our DFT code's HSE06. The runs have the one k-point (¼, ¼, ¼). The electron leaves the cell, and the hole's periodic images are removed by this study's own solution of Komsa and Pasquarello's model, with the layers' calculated optical permittivities. That leaves a lone hole at its nearest interface, with the thick layer on each side going on for ever, and with any layer of under 8.5 Å between them as it is. No layer has free carriers. The defect has the lowest form that a search found near its site, from starts that were built by rule or proposed by learned potentials. It's named as it was built, and its bonds show what it became. Only a few of the added and near atoms have a hole. Most near ones were picked for a bond to an added atom or for the largest change of their potential in our DFT code, so they aren't typical. Each charge has the spin that a search for lower electronic states found in our DFT code, and keeps it with the hole. Of the charges that stayed at the defect, those given are up to three that HSE06 has lowest as the Fermi level crosses the gap of Si, with the one at its top, and the neutral one of a bare O vacancy. None under −4 was tried, and those over +4 only for some impurities and added protons. The defect's own images are removed by that model too, with static permittivities, and its cell is lined up with the clean stack at the far atoms. Each binding energy is calculated as a difference from the same line in a gas, and put on an absolute scale by the measured O 1s at 539.9 eV in H₂O (as given in Huang, J. Chem. Theory Comput., 20, 7990, 2024). A shift uses no measured value. The valence edge of Si is its bulk's, at the layer's middle in the clean stack, in each functional's own bands, and a crystal's includes spin–orbit coupling. Its distance from this cell's last filled level is our DFT code's, with r²SCAN's for PBEsol. A measurement from the Fermi level is higher by that level's height over the edge. Against measurements, this study's HSE06 values (r²SCAN's at metals) were off on average by 0.32 eV (28.4%) in 55 shifts of atoms at interfaces or defects (with the right sign in 50 of the 51 of 0.3 eV or more), 0.33 eV (12.1%) in 16 shifts between layers (with the right sign in 16 of the 16 of 0.3 eV or more) and 0.42 eV (42% of a typical shift of 1 eV) in 38 lines counted from another element's or from a metal's Fermi level. Our marks are 25% with nine right signs in ten for each of the first two groups, and 0.5 eV for the third. By those, the first misses. Without GeO₂'s values, whose miss led us to change Ge's PAW file, the first group was 0.29 eV (26.6%) off, and the first misses. 49 more measured values have no calculated one. A measured peak's assignment to a bonding is itself often inferred, and some were measured on another shell, as Ga's and Ge's 3d. Of the shifts in the first two groups, O's 12 were 0.50 eV (32.1%) off. As a test of the frozen core, HSE06's shifts between gas molecules were set against all-electron ΔSCF in PySCF: O 1s was, on average over 15 shifts, 0.02 eV (1%) off. Each value is one atom's, in one small model, and atoms of one bonding differ by a few tenths of an eV in a glass. The core is frozen but for the hole."], "members": [{"member": "a dangling bond on Si, backed by three Si (a centre of the Pb family) (built at H121), 1.1 Å into the Si from interface 1: O196, 3.1 Å from the defect's centre, with bonds to two Si", "HSE06": 0.47}, {"member": "a dangling bond on Si, backed by three Si (a centre of the Pb family) (built at H122), 1.3 Å into the Si from interface 2: O233, 3.4 Å from the defect's centre, with bonds to two Si", "HSE06": 0.48}]}]}